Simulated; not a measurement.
{"formula": "NiGa5", "space_group": "I4/mcm", "property": "electric field gradients and quadrupole couplings", "method": {"name": "r²SCAN", "program": "dft", "known_error": "In our tests on 74 crystals, 83 quadrupole couplings of various elements lay typically 10% from the measured ones, and within 25% four times in five, though small ones can be far off."}, "notes": ["The gradients are for atoms at rest. Vzz is the tensor's principal value of largest size. A coupling is the size of eQVzz/h, for the isotope's tabulated quadrupole moment Q (Stone, IAEA, INDC(NDS)-0833, 2021). A site's number counts its element's sites in the structure's order."], "caution": "Some of these results are doubtful; see the notes after them.", "structure": {"cell": {"a": 6.276, "c": 9.604}, "sites": [["Ni", "4a", 0, 0, 0.25], ["Ga", "4c", 0, 0, 0], ["Ga", "16l", 0.1505, 0.6505, 0.1431]], "relaxed_in": "r²SCAN", "starting_structure": "a calculated one from the Materials Project"}, "values": {"sites": {"Ni": {"Vzz_1e21_V_per_m2": null}, "Ga1": {"Vzz_1e21_V_per_m2": -11.0, "asymmetry": 0.0, "Vzz_axis": "along c (towards a neighbouring Ni)", "isotope": "69Ga", "quadrupole_coupling_size_MHz": 45.6, "highest_NQR_line_MHz": 22.8}, "Ga2": {"Vzz_1e21_V_per_m2": 2.32, "asymmetry": 0.29, "Vzz_axis": "at 85° to its shortest bond (to Ni)", "isotope": "69Ga", "quadrupole_coupling_size_MHz": 9.58, "highest_NQR_line_MHz": 4.86}}}, "ground_state": {"method": "r²SCAN", "program": "dft", "energy_above_hull_meV_per_atom": 35, "magnetic_order": "none"}, "notes_on_the_results": {"notes": ["In 10²¹ V/m², Vzz comes out as +0.19 (asymmetry 0.00) at Ni. That isn't given as a value, since it changes much with the k-points.", "By Löwdin's projections, Ga1's p orbital along the axis of Vzz holds 0.84 electrons, and the two across it 0.62 each on average; Ga2's p orbital along the axis of Vzz holds 0.61 electrons, and the two across it 0.70 each on average. These counts move charge from anions to cations, so they compare only between sites with like neighbours, and to about 0.03 electron. In our tests such counts followed large changes of a gradient, but not always those of about 10%."]}, "run_times": {"this_property": ["r²SCAN single point with electric field gradients (12 atoms, 10×10×10 k-mesh): 10 s on 16 vCPUs (Intel Xeon).", "r²SCAN single point with electric field gradients (12 atoms, 8×8×8 k-mesh): 16 s on 4 vCPUs (Intel Xeon).", "r²SCAN single point (12 atoms, 8×8×8 k-mesh): 15 s on 4 vCPUs (AMD EPYC).", "Together these used 4.7 vCPU-minutes."]}}